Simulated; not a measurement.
{"formula": "Y2Mg3Rh2", "space_group": "C2/m", "property": "orbital make-up of the electronic states", "method": {"name": "r²SCAN, with Löwdin's projections of the states", "program": "our DFT code", "known_error": "In our tests on 61 crystals, our DFT code and VASP agreed within 0.05 eV on a centre and 1 point on a share nine times in ten, but another choice of orbitals often changes a share by 10 to 60% of itself, and typically moves a centre by 0.1 eV, or by 0.3 for an early metal's d and 0.7 for a metal's p."}, "notes": ["Our DFT code projects the states on free atoms' orbitals, made orthogonal by Löwdin's method, and our own script averages over energy, so counts and shares are approximate.", "A shell's centre is the mean energy of the middle 80% of its filled states, over all its element's atoms, and its marks are the means around their 10% and 90% points. Its count includes its share of the bonds, so a formally empty shell has one too.", "Energies are from the Fermi level, and states are counted down to −12 eV, or −17 for Y 4d. A shell may have gaps between its marks, so its centre is a mean and needn't be a level. Weight in a distant band can pull a mark far out, and the centre too.", "Densities of states are of both spins, and are converged to about 5%, except beside narrow peaks and in dips. Those at the Fermi level are averaged over about 0.1 eV, so beside a steep edge they take in its tail.", "The d shell of Y is wide enough to take in part of the neighbours' states, so its weight in the filled states and at the Fermi level can be too high."], "caution": "Some of these results are doubtful; see the notes after them.", "values": {"filled_shells": {"Y 4d": {"electrons_per_atom": 2.1, "centre_eV": -2.08, "lower_mark_eV": -3.6, "upper_mark_eV": -0.3}, "Rh 4d": {"electrons_per_atom": 8.7, "centre_eV": -2.34, "lower_mark_eV": -3.2, "upper_mark_eV": -1.2}}, "states_at_the_fermi_level_per_eV_per_atom": 0.54, "mean_states_per_eV_per_atom_in_ranges_from_the_fermi_level": {"−1.5 to 0 eV": 0.57, "−0.3 to 0 eV": 0.52, "0 to 0.3 eV": 0.54, "0 to 1.5 eV": 0.61}, "shares_at_the_fermi_level_percent": {"Y 4d": 42, "Rh 4d": 18, "the rest": 40}, "states_at_the_fermi_level_per_eV_per_atom_of_its_element": {"Y 4d": 0.79, "Rh 4d": 0.34}}, "structure": {"cell": {"a": 10.138, "b": 4.159, "c": 7.174, "beta": 97.54}, "sites": [["Y", "4i", 0.3743, 0, 0.6302], ["Mg", "2a", 0, 0, 0], ["Mg", "4i", 0.314, 0, 0.1361], ["Rh", "4i", 0.0928, 0, 0.657]], "relaxed_in": "r²SCAN", "starting_structure": "a calculated one from the Alexandria database"}, "ground_state": {"method": "r²SCAN", "program": "our DFT code", "energy_above_hull_meV_per_atom": 52, "magnetic_order": "none"}, "notes_on_the_results": {"notes": ["Within 1.5 eV of the Fermi level the density of states, per eV and atom and averaged over about 0.1 eV, is highest (1.34) at the lower end of that range. Within 1.5 eV of the Fermi level it is lowest (0.41) at −0.70 eV.", "The rest of the states lies in shells that aren't named, such as most elements' outer s, or in no orbital, as between the atoms. At the Fermi level it is so large that the named shells are a poor description. Most metals' empty p shells aren't projected on, so their neighbours' counts and shares take in part of that weight."]}, "run_times": {"this_property": ["Our DFT code, r²SCAN single point with density of states (7 atoms, 405 k-points, 2,601-point k-mesh for the density of states): 52 s on 16 vCPUs (Intel Xeon)."]}}